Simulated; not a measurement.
{"formula": "Cu3POSe3", "space_group": "Cm", "property": "point defect", "of": {"defect": "interstitial Cu"}, "method": {"name": "r²SCAN supercell at one k-point, searched from several starting structures in PBEsol, corrected for its size, and set against HSE06's band edges", "program": "VASP 6.6.1, with our DFT code for the band edges and the permittivity, and pydefect 0.10.1 for the correction"}, "notes": ["Charges from +3 to −3 were calculated, in a supercell of 48 atoms whose images lie 9.9 Å apart. There, at one mean-value k-point, away from Γ, VASP relaxed 14 defect structures with PBEsol, and then, with r²SCAN, the best at each charge that the defect held. A relaxation stops, often at its first step in the second functional, once it is predicted to gain under 4 meV more in the first or 8 meV in the second, and that gain is counted. One that runs out of steps may have up to 50 meV left. The size correction (after Kumagai and Oba) uses a static permittivity of 9.6 to 15.2 by axis.", "Only its likeliest places were calculated, so a lower one may have been missed. Only the nearest neighbours are listed, so longer bonds may be left out.", "The remaining notes are on the crystal's structure and ground state.", "r²SCAN binds monovalent Cu in oxides too weakly against divalent Cu and the metal, by about 0.1 eV for each Cu atom in our test against measurement. So it makes Cu₂O unstable against CuO and Cu, though the real one is stable.", "r²SCAN puts Cu's and Ag's filled d levels too high, so such a compound's gap is typically 0.6 to 1.1 eV too narrow, and can close."], "caution": "Some of these results are doubtful; see the notes after them.", "structure": {"cell": {"a": 8.215, "b": 7.454, "c": 6.353, "beta": 129.07}, "sites": [["Cu", "2a", 0, 0, 0], ["Cu", "4b", 0.1694, 0.282, 0.5932], ["P", "2a", 0.6441, 0, 0.1264], ["O", "2a", 0.5835, 0, 0.31], ["Se", "2a", 0.9981, 0, 0.364], ["Se", "4b", 0.0346, 0.264, 0.8372]], "relaxed_in": "r²SCAN", "starting_structure": "a calculated one from the Open Quantum Materials Database"}, "values": {"stable_charges": null, "transition_levels": null, "formation_energy_with_fermi_level_at_valence_band_top_eV": null, "formation_energy_with_fermi_level_in_mid_gap_eV": null}, "ground_state": {"method": "r²SCAN", "program": "our DFT code", "energy_above_hull_meV_per_atom": 122, "magnetic_order": "none"}, "notes_on_the_results": {"notes": ["The band edges are HSE06's, by our DFT code, 1.3 eV apart. Aligned by the mean electrostatic potential, HSE06's valence-band top lies 0.58 eV below r²SCAN's, and its conduction-band bottom 0.20 eV above r²SCAN's, whose gap is 0.49 eV with the supercell's settings. Unless it is said below, a deep level stays put while those edges move, so its depth changes by that edge's shift.", "The defect's levels aren't settled, since at a charge of −2 and −3 the whole cell rearranged. Started from the same rearrangement, the perfect supercell gains nothing that matters in PBEsol, so the rearrangement is the defect's own, and reaches too far for this cell.", "The study goes on without counting those runs of the defect, so none of the numbers below is settled. That leaves no calculated state at a charge of −2, though one there may be stable. It may lie far lower, so any formation energy below may be far too high, and any charge beyond those that were calculated is a guess. As the Fermi level rises through the gap, the defect's charge goes from +1 to −1. (+1/−1) lies 0.84 eV above the valence-band top and 0.43 eV below the conduction-band bottom. It takes more than one electron at once (negative U), and there the charge 0 lies 0.41 eV higher by a hydrogen-like estimate. A missing state could only deepen the donor level.", "At a charge of +1, it has 1 O at 1.98 Å, 1 Cu at 2.41 Å and 2 Se at 2.46 Å. At a charge of −1, it has 3 Se at 2.29 to 2.49 Å and 5 Cu at 2.53 to 2.67 Å, and one Cu atom has moved 0.8 Å off its site.", "Formation energy, not settled: 1.39 eV with the Fermi level in mid-gap (0.75 eV at the valence-band top and 1.16 eV at the conduction-band bottom), under the conditions of growth that favour the defect most, with a chemical potential, counted from the element at 0 K, of −0.15 eV for Cu, in equilibrium with solid CuP₂ from the Materials Project, solid CuSe from our own calculations and solid Cu₃PSe₄ from the Materials Project. These energies put the crystal 122 meV per atom above its competing phases of other formulas, so it is taken as level with them, which narrows the chemical potentials' range or fixes them.", "At a charge of −3 at least one starting structure didn't settle, or rearranged the whole cell, and is left out. Where Cu has a partly filled d or f shell, its levels are less sure, since r²SCAN misplaces such a shell.", "These further numbers aren't settled. States at a charge of −2 and −3 aren't counted, since the whole cell rearranged. If they are counted, then by r²SCAN's own states, at +1, 0, −1, −2 and −3, (−1/−2) lies 0.21 eV below the conduction-band bottom, and the uncounted state at a charge of −3 misses being stable by 0.13 eV."], "on_the_method": {"known_error": "This sort of defect wasn't checked systematically, but donors' levels deeper than 0.1 eV were 0.4 eV from measured ones on average, and anion vacancies' 0.6 eV; formation energies were 0.5 eV off for Schottky and Frenkel pairs, nearly all in halides, and a like calculation of neutral oxygen vacancies was 0.8 eV off."}}, "run_times": {"this_property": ["Our DFT code, r²SCAN single point (8 atoms, 60 k-points): 7 s on 4 vCPUs (Intel Xeon 6975P-C).", "Our DFT code, HSE06 single point with band energies (8 atoms, 5×5×5 k-mesh, bands at 2 k-points): 2.2 min on 16 vCPUs (AMD EPYC).", "Our DFT code, r²SCAN single point with band energies (8 atoms, 128 k-points, bands at 4 k-points): 18 s on 4 vCPUs (Intel Xeon 6975P-C).", "Our DFT code, r²SCAN DFPT Γ-point phonons, permittivity and Born charges with their ground state (8 atoms, 252 k-points, further k-points of its own for the field's response): 2.5 min on 16 vCPUs (AMD EPYC).", "pydefect, finite-size charge corrections, 17 runs: 2 to 3 s each on 4 vCPUs, summing to 46 s.", "Its runs, timed or not, include those on the perfect crystal, and any on an element, but not those behind its hull of competing phases."]}}